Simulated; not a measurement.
{"formula": "SrCaH2Cl2", "space_group": "P4mm", "property": "spin–orbit splittings at the band edges", "method": {"name": "r²SCAN with spin–orbit coupling", "program": "dft", "known_error": "In our tests on 11 semiconductors with no atom heavier than tellurium, r²SCAN's split-off energies were typically 5% under the measured ones (in Carrier and Wei, arXiv:cond-mat/0403409), while its gaps are usually too narrow, and its spin splittings have had only one test against measurement (Sakano et al., arXiv:1205.3005)."}, "notes": ["The bands, and so the gap, were made self-consistent with spin–orbit coupling, with no atom moved.", "Coordinates of k are in the reciprocal axes of the conventional cell.", "The remaining notes are on the crystal's structure and ground state.", "The gap in r²SCAN is typically 20 to 30% too narrow, by our tests."], "structure": {"cell": {"a": 3.969, "c": 6.899}, "sites": [["Sr", "1a", 0, 0, 0], ["Ca", "1b", 0.5, 0.5, 0.3968], ["H", "2c", 0.5, 0, 0.2094], ["Cl", "1a", 0, 0, 0.5445], ["Cl", "1b", 0.5, 0.5, 0.8414]], "relaxed_in": "r²SCAN", "starting_structure": "a calculated one from the Open Quantum Materials Database"}, "values": {"r²SCAN_gap_without_the_coupling_eV": 4.32, "r²SCAN_gap_with_the_coupling_eV": 4.32, "valence_top_at": "near k = (0.04, 0.04, 0.5)", "conduction_bottom_at": "Z", "valence_spin_splitting_meV": 0, "conduction_spin_splitting_meV": 0, "conduction_spin_splitting_coefficient_α_eV_Å": "under 0.05"}, "ground_state": {"method": "r²SCAN", "program": "dft", "energy_above_hull_meV_per_atom": 13, "magnetic_order": "none"}, "notes_on_the_results": {"notes": ["Without the coupling, neither edge is a threefold level that lies clear of the other bands, so no split-off energy is given.", "Spins at the valence edge: the band's two branches lie within 1 meV of each other. The edge lies 0.093 Å⁻¹ from Z, where time reversal makes them meet, and 1.2 meV higher than the band there. That is more than the splitting, so the edge has been moved by something else, and no linear coefficient describes it.", "Spins at the conduction edge: the band's two branches lie within 1 meV of each other. Near Z they have no splitting that is linear in k, or one with a coefficient under 0.05 eV Å."]}, "run_times": {"this_property": ["r²SCAN+SOC single point with band energies (6 atoms, 96 k-points, with a search for the band edges over many further k-points): 11 s on 16 vCPUs (Intel Xeon)."]}}